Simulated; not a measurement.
{"step": "AlClF2* → AlClF* + F*", "face": "RhAl(110)", "about": "Part of a network of reactions for the thermal atomic layer deposition of RhAl on itself. The slab was cut from the crystal at rev-vdW-DF2's lattice (a = 2.990 Å), and is 6.4 Å thick, with its lowest 50% of atoms held and Al and Rh outermost. In rev-vdW-DF2 it had the lowest surface energy of 8 endings of 5 low-index faces that aren't polar, each in its smallest cell, at chemical potentials midway between those of the film's equilibria with its two neighbouring solids. In rev-vdW-DF2's tests of this slab with Cl, CO and an adatom, a finer k-mesh than the energies' moved an energy of adsorption by up to 0.04 eV (2.3%), a wider cell (where the site was the same) by 0.009 eV (0.5%), and more held layers by 0.06 eV (3.7%), where the percentages are of those energies' mean size.", "method": "Plane-wave PAW DFT in our DFT code. rev-vdW-DF2 made the structures and vibrations, from starts that learned potentials proposed, and r²SCAN+rVV10, optB88-vdW and RPBE are single points on those structures. optB88-vdW is close kin to rev-vdW-DF2, so their agreement shows little, and RPBE has no dispersion, so it binds large fragments too weakly. A star marks what is adsorbed. Each fragment is alone in its cell on a clean face, where a film that grows is crowded and rough. Energies are electronic, with no zero-point energy unless they say so. The slab is Al32Rh32, with its lowest 32 atoms held, in a cell of 1.01 nm² by 22.5 Å, with a dipole correction. Its k-mesh is 2×2 shifted for structures and 3×3 for energies, which are extrapolated from a Gaussian smearing of 0.2 eV. Each energy had a search for lower electronic states. rev-vdW-DF2's also tested for a magnet, and the other methods have spin only where it found one. Wavenumbers are with the slab held still, so by the reduced mass the stretch of a bond to one of its atoms is too low, by up to about half where that atom is much the lighter. Reactants and products are each at their lowest found, and apart, from runs that aren't among those timed here. Free molecules and solids were relaxed in rev-vdW-DF2 too, in cells and meshes of their own, and each method has one cutoff for them and the slab. Atoms count as bonded within 1.22 times the sum of their covalent radii plus 0.1 Å, and hollows of different stacking aren't told apart.", "search": "The learned potential PET-MAD began 18 scans and 40 guesses with the bonds half made, and refined the lowest, which it also tried at 24 other places. Another learned potential climbed from 32 copies of the lowest tops. DFT tried 4 of the lowest paths, and a lower one may exist. Moves between sites and conformers are taken to be faster than the step. One calculator jumped between all these structures, which is the likely cause of any warning on its trajectory's energy.", "known_errors": ["Against 15 barriers of small molecules on Ru, Rh, Ir and NiAl, derived from measurements (three are those of functionals that match molecular beams, one of them RPBE), the mean absolute error was 0.41 eV (46% of the mean size) in rev-vdW-DF2, 0.50 (55%) in r²SCAN+rVV10, 0.35 (39%) in optB88-vdW and 0.16 (18%) in RPBE. On average rev-vdW-DF2 put the 7 from the gas 0.56 eV (77%) too low, the 5 splittings on the surface 0.29 eV (31%) too low and the 3 recombinations 0.28 eV (22%) too high. In rev-vdW-DF2, 29 differences between them of over 0.2 eV (0.87 on average) were 58% off, and 86% had the right sign. So rev-vdW-DF2 missed our pass mark (0.2 eV and 25%, with differences under 50% off and 85% right in sign). RPBE met it. Trends between faces are barely tested. No measured case had a halogen, a precursor or a large ligand, or was on Mo or a silicide.", "In all 26 whole reactions that were checked against tabulated enthalpies (of metal halides, carbonyls and RuO₄), all four methods put the way from the gaseous precursor to the film too far uphill, by a mean 1.6 to 1.9 eV a molecule (47% to 57% of the mean size). Their spread doesn't show this error, and how it's shared among the steps is unknown.", "A random 162 steps were searched again on PET-MAD alone, about three times as hard and from another seed. In rev-vdW-DF2 its top was over 0.1 eV lower (about 14% of a typical barrier) in 24, and that much higher in 11. Only 10 of the lower ones were converged saddles that lead to the products, and those were at most 0.5 eV lower.", "As a test of the program alone, VASP made r²SCAN+rVV10 single points on the same structures for 1099 steps of smaller fragments without spin. Its barriers differed from our DFT code's by a mean 0.004 eV (0.6% of their mean size), and by at most 0.03."], "outcome": "The top is a saddle that was converged on DFT's forces, with a negative curvature along its mode. DFT relaxations from its two sides gave the structures before and after it. Those could stop at 0.05 eV/Å, so either may be a shelf and no true minimum.", "top_above_the_reactants_eV": {"rev-vdW-DF2": 0.64, "r²SCAN+rVV10": 0.71, "optB88-vdW": 0.59, "RPBE": 0.5, "range": "0.21 eV, 34% of their mean size (0.12 eV without RPBE)"}, "top_above_the_free_molecule_eV": {"rev-vdW-DF2": -1.39, "r²SCAN+rVV10": -1.58, "optB88-vdW": -1.46, "RPBE": -0.69, "range": "0.89 eV, 70% of their mean size (0.19 eV without RPBE)", "signs": "agree"}, "reaction_energy_eV": {"rev-vdW-DF2": 0.54, "r²SCAN+rVV10": 0.62, "optB88-vdW": 0.51, "RPBE": 0.38, "range": "0.24 eV, 47% of their mean size (0.11 eV without RPBE)", "signs": "agree"}, "rates": {"about": "By transition-state theory, at kT/h over the highest in free energy of the top and the two sides, with no tunnelling, diffusion or count of equivalent paths. Where two fragments meet, a constant is per site, and is to be multiplied by both coverages. The adsorbate's atoms vibrate harmonically on a rigid slab, with imaginary modes and those under 50 cm⁻¹ raised to that, which understates the entropy of what is loosely bound.", "°C": [200, 300, 400], "forward": {"rev-vdW-DF2_zero_point_change_to_the_top_eV": -0.02, "rev-vdW-DF2_prefactor_over_the_top_at_300_°C_per_s": "1.0e+13", "log10_rate_constant_per_s": {"rev-vdW-DF2": [6.4, 7.6, 8.4], "r²SCAN+rVV10": [5.6, 7.0, 7.9], "optB88-vdW": [7.0, 8.0, 8.8], "RPBE": [7.9, 8.8, 9.4], "range": [2.3, 1.8, 1.5], "range_without_RPBE": [1.4, 1.0, 0.9]}}, "backward": {"rev-vdW-DF2_zero_point_change_to_the_top_eV": 0.0, "rev-vdW-DF2_prefactor_over_the_top_at_300_°C_per_s": "1.3e+12", "log10_rate_constant_per_s": {"rev-vdW-DF2": [11.1, 11.3, 11.4], "r²SCAN+rVV10": [11.2, 11.3, 11.4], "optB88-vdW": [11.2, 11.4, 11.5], "RPBE": [10.8, 11.1, 11.2], "range": [0.4, 0.3, 0.3], "range_without_RPBE": [0.1, 0.1, 0.1]}}, "from_the_gas": {"about": "Of an ideal gas that is trapped at every collision, and then either leaves or takes this step, on 15 sites a nm².", "collisions_per_site_and_s_at_10_Pa": [8100.0, 7300.0, 6800.0], "log10_chance_per_collision": {"rev-vdW-DF2": [0.0, 0.0, 0.0], "r²SCAN+rVV10": [0.0, 0.0, 0.0], "optB88-vdW": [0.0, 0.0, 0.0], "RPBE": [0.0, 0.0, 0.0], "range": [0.0, 0.0, 0.0], "range_without_RPBE": [0.0, 0.0, 0.0]}}}, "in_rev-vdW-DF2": {"apart": {"AlClF2*": "Al to 1 Al and 2 Rh; Cl to 1 Rh; F to 1 Al", "AlClF*": "Al to 2 Al and 2 Rh; F to 1 Al", "F*": "F to 1 Al"}, "along_the_path": {"before": {"eV_against_the_top_on_the_structures_mesh": -0.63, "parting_Al1–F4_Å": 1.82, "bonded": "Al to 2 Al and 1 Rh; F to 1 Al (×2)"}, "top": {"eV_against_the_top_on_the_structures_mesh": 0.0, "parting_Al1–F4_Å": 3.02, "bonded": "Al to 1 Al and 2 Rh; F to 1 Al (×2)"}, "after": {"eV_against_the_top_on_the_structures_mesh": -0.08, "parting_Al1–F4_Å": 4.07, "bonded": "Al to 2 Al and 2 Rh; F to 1 Al (×2)"}}, "at_the_top": {"bonds_to_the_slab_Å": {"Al1–Rh(s)": [2.38, 3.0], "Al1–Al(s)": [2.76], "F3–Al(s)": [1.94], "F4–Al(s)": [1.71]}, "own_bonds_Å": {"Al1–Cl2": 2.1, "Al1–F3": 1.79}, "bader_charge_e": -0.56, "bader_charges_e": {"Al1": 2.07, "Cl2": -0.8, "F3": -0.95, "F4": -0.88}, "work_function_eV": {"clean": 5.05, "with_it": 5.74}, "d_band_centre_of_the_bonded_atoms_when_clean_eV": -1.61, "largest_move_of_a_slab_atom_Å": 0.31, "wavenumbers_cm-1": "78i 47 57 86 94 136 168 212 298 515 535 582", "structure_Å": "Al1 0.00 0.00 2.00; Cl2 0.68 -0.57 3.90; F3 -1.73 0.47 2.04; F4 -0.26 3.01 2.00; Al(s) -1.93 0.60 0.11; Rh(s) -0.95 -1.85 -0.16; Rh(s) 0.76 0.54 -0.19; Al(s) -0.08 2.97 0.30"}}, "notes": ["No barrier was sought between the gas and its adsorbed state."], "run_times": ["a search for a fragment's poses with the learned potential PET-MAD (68 atoms): 284 s on 16 vCPUs (AMD EPYC).", "a search for a step's saddles with the learned potential PET-MAD (68 atoms): 514 s on 16 vCPUs (Intel Xeon).", "rev-vdW-DF2 search for a saddle and its ends in our DFT code, with the learned potential PET-MAD choosing the steps, 2 runs (68 atoms): 296 to 1,341 s each on 16 vCPUs (Intel Xeon).", "rev-vdW-DF2 relaxation of a slab in our DFT code (64 atoms): 21 s on 16 vCPUs (AMD EPYC).", "rev-vdW-DF2 single point on a slab in our DFT code, with a search for lower electronic states, 3 runs (64 to 68 atoms): 12 to 230 s each on 16 vCPUs (AMD EPYC, Intel Xeon).", "r²SCAN+rVV10 single point on a slab in our DFT code, with a search for lower electronic states, 2 runs (64 to 68 atoms): 55 to 270 s each on 16 vCPUs (AMD EPYC, Intel Xeon).", "optB88-vdW single point on a slab in our DFT code, with a search for lower electronic states, 2 runs (64 to 68 atoms): 19 to 49 s each on 16 vCPUs (AMD EPYC, Intel Xeon).", "RPBE single point on a slab in our DFT code, with a search for lower electronic states, 2 runs (64 to 68 atoms): 16 to 20 s each on 16 vCPUs (AMD EPYC).", "searches for saddles and their ends with a learned potential, and not DFT (68 atoms): 17 s on one shared H100.", "rev-vdW-DF2 force constants of an adsorbate by finite differences in our DFT code (68 atoms): 270 s on 16 vCPUs (Intel Xeon)."]}